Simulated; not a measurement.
{"compound": "Ga(CH5N)H3", "formula": "CH8GaN", "g_per_mol": 103.8, "ligands_with_charges_guessed_from_their_bond_lengths": {"CH5N": "CN, bound by 1 N", "H": "[H-], bound by 1 H"}, "crystal": "The start is a measured structure (at 150 K, Marchant et al., 2005, doi:10.1039/b508057f; COD 7000099). As it's used here, it's in C2/c and is made of molecules, with 4 CH8GaN in a primitive cell.", "method": "Plane-wave PAW DFT in VASP 6.6.1, at 520 eV, without spin–orbit coupling. rev-vdW-DF2 relaxed the crystal, with its cell and in its starting symmetry unless a mode at Γ proved clearly unstable, and the free molecule. r²SCAN-D4, r²SCAN+rVV10 and, in all but the dearest crystals, PBE0-D4 are single points on those structures. The compound is taken to stay this crystal and to evaporate whole: melting, other crystal forms, the loss of a ligand and decomposition weren't calculated, so a value doesn't show that it can be sublimed. Each molecule is in a cube that keeps it over 9 Å from its images, with a dipole correction. The crystal's k-mesh is 3×2×2 for its energies, in a primitive cell of 4.9×9.6×9.9 Å. PBE0's exact exchange is cut off at 7 Å in both phases. No larger or smaller molecule was tried in the vapour. Every method shares rev-vdW-DF2's harmonic vibrations. The crystal has no thermal expansion or disorder, which overstates the entropy of sublimation and the pressure. The gas is ideal, with one conformer and any mirror image. Above its melting point the real pressure is the liquid's, which is lower. The vibrations come from finite differences, of 0.015 Å in the gas and 0.015 Å in the crystal, in a cell of 132 atoms at one k-point, with Phonopy and no dipole–dipole correction. Imaginary modes count as real, and none as under 8 cm⁻¹. By our own approximation, each group that can turn has a weak further spring, so that its entropy tends to a free rotor's and doesn't grow without limit.", "known_errors": ["In a check against measurements, rev-vdW-DF2 met our marks for enthalpies and temperatures, but missed our mark for changes between like compounds. They're mostly halides, carbonyls, cyclopentadienyls and β-diketonates, with no amide or alkoxide. Some vibrations, single points and gases' shapes were redone after its first scores.", "On 69 measured crystals the enthalpy's mean error was 13% in rev-vdW-DF2, 13% in r²SCAN-D4, 19% in r²SCAN+rVV10 and 11% in PBE0-D4, with biases of +8%, +3%, +17% and +3%. Part of that is the measurements', as two of one compound differ by 13% on average, in the 39 that have several. In rev-vdW-DF2 the change between 92 like pairs was off by 14 kJ/mol (81% of its mean size), with the right sign in 40 of the 53 changes of 10 kJ/mol or more.", "On 29, the kelvins at which a measured pressure is reached were off by 8%, 12%, 8% and 12%, in that order of methods, and the pressures by a mean 1.0, 1.6, 1.0 and 1.7 powers of ten. For the 16 metal-organics, hypothetical packings included, log10 of the calculated pressure over the measured one averaged +1.2, +1.9, +0.1 and +2.4, and 9 M(acac)3's entropies of sublimation were 12 to 20% too high, which r²SCAN+rVV10's high enthalpies offset.", "Hypothetical packings were off by 24% in 25 enthalpies and 15% in 6 temperatures, in rev-vdW-DF2. The worst temperature, ZrBr4's, was off by -44%.", "A second DFT program, our DFT code, repeated 44 early crystals' static energies on the same structures. It differed by a mean 1.5% in r²SCAN+rVV10, but was always lower in rev-vdW-DF2: by 4 to 7% for compounds with carbon, and by up to 18% for halides.", "In small crystals, 680 eV (six tested) or finer grids (five) moved the static energies by 0.6% at most. Another 3 Å on the least vacuum and the mesh's least repeat (eleven) moved them by up to 0.3%, or 2% in SbI3. A larger cell for the vibrations moved six crystals' entropies by up to 1.6%, and their lowest optical modes by up to 7%, but in 39 whose first cell had forces of over 0.04 eV/Å it moved the entropy by up to 6%, and in 17 of those a low mode by 10 to 58%. ", "For a random 30 early molecules of over 35 atoms, a longer search of the gas's shapes, from another seed, gained at most 0.6 kJ/mol (0.3% of the static energy). "], "spin": {"net_unpaired_electrons": "0", "about": "No other spin of the crystal's own molecule was calculated."}, "sublimation": [{"change": "Ga(CH5N)H3, crystal → Ga(CH5N)H3, gas", "static_energy_kJ_per_mol": {"rev-vdW-DF2": 79.3, "r²SCAN-D4": 79.5, "r²SCAN+rVV10": 81.8, "PBE0-D4": 86.4, "range": "7.1 kJ/mol, 9% of their mean size"}, "enthalpy_at_298_K_kJ_per_mol": {"rev-vdW-DF2": 74.1, "r²SCAN-D4": 74.3, "r²SCAN+rVV10": 76.6, "PBE0-D4": 81.2, "range": "7.1 kJ/mol, 9% of their mean size"}, "entropy_at_298_K_and_1_bar_J_per_mol_K": 183, "zero_point_change_kJ_per_mol": -4.6}], "vapour_pressure_over_the_crystal": {"°C": [0, 25, 50, 100], "log10_Pa": {"r²SCAN+rVV10": [-0.1, 1.2, 2.2, 3.8], "PBE0-D4": [-1.0, 1.4, 3.2]}, "K_at_which_it_is_133_Pa_(1_Torr)": {"rev-vdW-DF2": 311, "r²SCAN-D4": 312, "r²SCAN+rVV10": 321, "PBE0-D4": 341, "range": "30 K, 9% of their mean size"}}, "parts_of_the_first_static_energy_kJ_per_mol": {"parting_the_rigid_molecules_in_rev-vdW-DF2": 88.4, "their_relaxing_in_the_gas_in_rev-vdW-DF2": -9.1, "the_D4_term_of_r²SCAN-D4": 23.6, "the_D4_term_of_PBE0-D4": 46.2}, "in_rev-vdW-DF2": {"mean_bonds_Å": {"measured": {"Ga–N": 2.042}, "relaxed_crystal": {"Ga–N": 2.063}, "gas": {"Ga–N": 2.146}}, "crystal": {"density_g_per_cm3": 1.598, "short_contacts_between_molecules_Å": {"H···H": 1.83, "N···H": 2.83, "C···H": 3.26, "Ga···Ga": 4.13}, "lowest_optical_modes_at_Γ_cm-1": "50 55 55 56 56 62 65 72 81 82 84 87", "space_group": "C2/c", "hall_symbol": "-C 2yc", "cell_Å_and_degrees": [18.585, 4.926, 12.26, 90.0, 129.742, 90.0], "fractional_sites": "Ga 0.6209 0.6657 0.0535; N 0.6144 0.8645 0.1951; C 0.1286 0.1885 0.3058; H 0.1252 0.3079 0.3783; H 0.0740 0.0313 0.2540; H 0.6971 0.5881 0.3661; H 0.6655 0.0133 0.2439; H 0.0514 0.4656 0.1417; H 0.7275 0.7050 0.1238; H 0.0512 0.3311 0.9103; H 0.5909 0.3662 0.0526"}, "gas": {"Ga(CH5N)H3": {"search": "The learned potential OrbMol-v2 relaxed 16 shaken starts, with any groups turned, and no other isomer tried. DFT relaxed the shape that it has in the crystal's start, and the potential's lowest. They ended within 0.3 kJ/mol.", "ligand_atoms_at_bonding_distance": "Ga has 3 H and 1 N", "dipole_D": 4.97, "symmetry_within_0.3_Å": {"symmetry_number": 1}, "lowest_modes_cm-1": "86 170 183 325 408 496 645 724 728 730 970 981", "structure_Å": "Ga -0.493 0.289 -0.496; N 0.693 -0.130 1.243; C 1.634 -1.257 1.060; H 2.234 -1.458 1.961; H 1.058 -2.153 0.797; H 2.301 -1.021 0.222; H 1.198 0.727 1.484; H 0.049 -0.318 2.016; H -1.328 1.496 0.071; H -1.202 -1.110 -0.622; H 0.683 0.605 -1.494"}}}, "run_times": ["r²SCAN single point on a molecule, to choose its spin, in VASP (11 atoms): 28 s on 16 vCPUs (AMD EPYC).", "rev-vdW-DF2 relaxation of a crystal and its cell in VASP (44 atoms): 258 s on 16 vCPUs (AMD EPYC).", "rev-vdW-DF2 force constants of a crystal by finite differences in VASP (132 atoms): 2,936 s on 16 vCPUs (AMD EPYC).", "phonons and free energies from the force constants, in Phonopy (44 atoms): 3 s on 4 vCPUs (AMD EPYC).", "single points on a crystal, up to r²SCAN+rVV10, in VASP (44 atoms): 332 s on 16 vCPUs (Intel Xeon).", "single points on a crystal, up to PBE0, in VASP (44 atoms): 456 s on 16 vCPUs (Intel Xeon).", "rev-vdW-DF2 single point on a molecule in its crystal's shape, in VASP (11 atoms): 54 s on 16 vCPUs (AMD EPYC).", "a search of a molecule's shapes, with the learned potential OrbMol-v2 (11 atoms): 16 s on 8 vCPUs (AMD EPYC).", "rev-vdW-DF2 relaxation of a molecule in VASP, 2 runs (11 atoms): 155 to 193 s each on 16 vCPUs (AMD EPYC).", "rev-vdW-DF2 force constants of a molecule by finite differences in VASP (11 atoms): 1,077 s on 16 vCPUs (AMD EPYC).", "single points on a molecule, up to r²SCAN+rVV10, in VASP (11 atoms): 174 s on 16 vCPUs (AMD EPYC).", "single points on a molecule, up to PBE0, in VASP (11 atoms): 64 s on 16 vCPUs (AMD EPYC)."]}